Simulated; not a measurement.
{"formula": "YCuS2", "space_group": "P3m1", "property": "phonon spectrum", "method": {"name": "harmonic phonons by finite displacements in r²SCAN", "program": "The DFT code for the forces and phonopy 4.13 for the interpolation, with our own scripts for the force constants and sums", "known_error": "In our tests of r²SCAN on insulators without moments, the highest optical frequency at Γ, without any longitudinal shift, was typically 1.3% from the measured one (91 crystals) and the entropy at 298 K 1.2% (62), with nine in ten within about 6 and 4%, but one soft polar mode was 30% too low."}, "notes": ["The force constants are from frozen waves at 8 distinct wavevectors, on a superlattice that is at least 12 Å across.", "The LO–TO splitting is from Born charges and ε∞ found by perturbation theory with r²SCAN.", "The optical frequencies at Γ are without the shift of the longitudinal modes.", "The sums over the modes are given whether or not the crystal survives to each temperature, and leave out anharmonicity and thermal expansion.", "An instability between the calculated wavevectors could be missed, as could a weak one to a uniform strain.", "The Debye temperature is that of a Debye spectrum with the same mean frequency, and can lie far from the usual one, which rests on the sound waves.", "The dispersion's lines are in the reciprocal axes of the conventional cell, and run from Γ up to the wave that doubles the primitive cell. A point with * is interpolated, which is least sure for the lowest branches, and can make a real mode imaginary. At ζ = 0 the longitudinal modes have their shift for that direction.", "The remaining notes are on the crystal's structure and ground state.", "r²SCAN puts Cu's and Ag's filled d levels too high, so such a compound's gap is typically 0.6 to 1.1 eV too narrow, and can close."], "caution": "The crystal's structure or ground state is in some doubt; see the notes after the results.", "structure": {"cell": {"a": 3.911, "c": 6.115}, "sites": [["Y", "1a", 0, 0, 0], ["Cu", "1b", "1/3", "2/3", 0.3918], ["S", "1b", "1/3", "2/3", 0.7656], ["S", "1c", "2/3", "1/3", 0.273]], "relaxed_in": "r²SCAN", "starting_structure": "a calculated one from the Alexandria database"}, "values": {"has_imaginary_modes": false, "highest_frequency_cm-1": 365, "optical_frequencies_at_gamma_cm-1": [84, 84, 167, 213, 213, 237, 237, 253, 342], "highest_longitudinal_frequency_at_gamma_cm-1": 362, "frequencies_at_zone_boundary_cm-1": {"A": [41, 41, 86, 86, 125, 142, 220, 220, 230, 230, 262, 365], "M": [78, 95, 104, 111, 122, 193, 234, 241, 250, 264, 308, 334], "L": [78, 87, 107, 109, 118, 191, 231, 233, 254, 273, 297, 334]}, "dispersion_cm-1": {"(ζ, 0, 0)": {"ζ = 0": [0, 0, 0, 84, 84, 167, 213, 234, 237, 253, 304, 342], "ζ = 1/8*": [31, 39, 66, 86, 95, 166, 218, 238, 242, 247, 303, 342], "ζ = 1/4": [61, 65, 91, 93, 130, 164, 228, 238, 242, 257, 302, 340], "ζ = 3/8*": [75, 85, 100, 105, 131, 183, 233, 237, 248, 264, 306, 336], "ζ = 1/2": [78, 95, 104, 111, 122, 193, 234, 241, 250, 264, 308, 334]}, "(ζ, ζ, 0)": {"ζ = 0": [0, 0, 0, 84, 84, 167, 213, 234, 237, 253, 304, 342], "ζ = 1/6*": [63, 77, 94, 102, 133, 167, 231, 239, 248, 261, 299, 338], "ζ = 1/4": [80, 89, 101, 117, 137, 182, 234, 244, 254, 275, 301, 332], "ζ = 1/3*": [84, 96, 101, 113, 153, 180, 235, 247, 253, 286, 302, 328], "ζ = 1/2": [78, 95, 104, 111, 122, 193, 234, 241, 250, 264, 308, 334]}, "(0, 0, ζ)": {"ζ = 0": [0, 0, 0, 84, 84, 168, 213, 213, 237, 237, 278, 362], "ζ = 1/8*": [16, 16, 39, 84, 84, 166, 214, 214, 236, 236, 276, 363], "ζ = 1/4*": [29, 29, 75, 85, 85, 162, 216, 216, 234, 234, 270, 364], "ζ = 3/8*": [38, 38, 86, 86, 107, 152, 219, 219, 232, 232, 265, 365], "ζ = 1/2": [41, 41, 86, 86, 125, 142, 220, 220, 230, 230, 262, 365]}}, "density_of_states": {"bin_width_cm-1": 20, "percent_of_modes": [0, 0, 2, 8, 13, 13, 5, 2, 4, 4, 1, 13, 12, 8, 5, 3, 6, 2, 0]}, "mean_frequency_cm-1": 189, "mean_frequency_by_element_cm-1": {"Y": 150, "Cu": 107, "S": 250}, "debye_temperature_of_the_mean_frequency_K": 363, "widest_gap_cm-1": 20, "branch_groups": [{"branches": 6, "range_cm-1": [0, 193], "kinetic_energy_percent": {"Cu": 48, "Y": 39, "S": 12}}, {"branches": 5, "range_cm-1": [213, 308], "kinetic_energy_percent": {"S": 87, "Y": 11}}, {"branches": 1, "range_cm-1": [328, 365], "kinetic_energy_percent": {"S": 88}}], "zero_point_energy_meV_per_atom": 35.2, "vibrational_free_energy_meV_per_atom": {"50 K": 35, "100 K": 31, "200 K": 14, "298 K": -14, "600 K": -141, "1000 K": -369}, "vibrational_entropy_J_per_K_mol_atoms": {"50 K": 3.1, "100 K": 10.2, "200 K": 22.7, "298 K": 31.5, "600 K": 48.2, "1000 K": 60.7}, "isochoric_heat_capacity_J_per_K_mol_atoms": {"50 K": 6.5, "100 K": 14.3, "200 K": 21.0, "298 K": 23.0, "600 K": 24.4, "1000 K": 24.8}, "isochoric_specific_heat_at_298_K_J_per_g_K": 0.425, "mean_on_site_force_constant_N_per_m": {"Y": 143, "Cu": 51, "S": 126}, "rms_displacement_along_one_axis_at_298_K_Å": {"Y": 0.084, "Cu": 0.12, "S": 0.085}, "rms_displacement_along_one_axis_at_0_K_Å": {"Y": 0.04, "Cu": 0.053, "S": 0.049}, "rms_displacement_by_axis_at_298_K_Å": {"Y": {"c": 0.094, "perpendicular to c": 0.079}, "Cu": {"c": 0.096, "perpendicular to c": 0.13}, "S": {"c": 0.082, "perpendicular to c": 0.086}}}, "ground_state": {"method": "r²SCAN", "program": "dft", "energy_above_hull_meV_per_atom": 5, "magnetic_order": "none"}, "notes_on_the_results": {"notes": ["The zone's boundary is listed only where a wave doubles the cell. The softest mode there has 42% of its kinetic energy on Cu, 35% on Y and 23% on S, and moves the atoms mostly perpendicular to c. Cu moves furthest.", "The remaining notes are on the crystal's structure and ground state.", "The crystal lies 5 meV per atom above another structure of this formula, one from the Materials Project in space group Pnma."]}, "run_times": {"this_property": ["r²SCAN single point, 29 runs: from 6 s (4 atoms, 384 k-points) to 55 s (8 atoms, 192 k-points) on 4 vCPUs, summing to 14 min.", "r²SCAN single point, 30 runs (16 atoms, 96 k-points): 9 to 40 s each on 16 vCPUs, summing to 8.2 min.", "r²SCAN DFPT permittivity and Born charges with their ground state (4 atoms, 240 k-points, further k-points of its own for the field's response): 16 s on 4 vCPUs (AMD EPYC).", "phonopy, phonon spectrum and thermal properties from given force constants (4 atoms): 3 s on 4 vCPUs (AMD EPYC).", "phonopy, phonon density of states from given force constants (4 atoms): 2 s on 4 vCPUs (AMD EPYC).", "phonopy, phonon dispersion from given force constants (4 atoms): 2 s on 4 vCPUs (AMD EPYC).", "Together these used 3.1 vCPU-hours."]}}